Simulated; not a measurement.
{"material": "amorphous La₄₇Al₂₈Hf₂₅ oxynitride with 44% N", "nominal_atomic_percent": {"Al": 12.01, "Hf": 10.72, "La": 20.15, "N": 25.13, "O": 31.99}, "how_its_cells_were_made": "The learned potential PET-MAD-S 1.6 cooled 6 melts of about 98 atoms (starting temperature 4200 to 4500 K) at 92 to 99 K/ps, with its pressure corrected to DFT's, to 45% of their starting temperature, and then to 300 K in a few ps. VASP, in r²SCAN+rVV10 without spin, then relaxed each glass's atoms and volume at 0 K. Springs kept the hot anions from pairing. So fast a quench leaves more disorder than a real glass has, and the composition may really crystallise or unmix.", "cell": "Number 6 of 6. One cell's values scatter about the glass's.", "atoms_in_the_cell": {"Al": 12, "Hf": 10, "La": 20, "N": 24, "O": 32}, "structure": {"method": "A learned potential's quench, last relaxed in r²SCAN+rVV10 by our DFT code.", "cubic_cell_side_angstrom": 11.348, "positions_angstrom": {"Al": [[0.21, 8.07, 5.4], [4.76, 2.65, 6.77], [0.83, 1.53, 7.5], [9.39, 2.28, 2.89], [4.12, 0.8, 0.89], [9.77, 8.06, 1.5], [2.39, 1.43, 5.51], [8.62, 7.56, 4.75], [9.5, 9.39, 6.24], [0.88, 10.16, 6.95], [4.15, 6.81, 9.14], [11.11, 0.47, 4.89]], "Hf": [[3.36, 8.27, 6.19], [2.69, 6.41, 3.55], [9.77, 6.28, 8.25], [9.88, 0.6, 8.66], [1.49, 8.21, 8.89], [1.21, 11.14, 10.46], [7.25, 10.04, 0.08], [9.78, 9.04, 9.55], [10.01, 11.35, 1.16], [8.26, 10.85, 3.73]], "La": [[1.81, 5.01, 7.14], [4.04, 11.0, 8.4], [6.01, 7.42, 3.06], [7.06, 6.77, 10.62], [10.35, 3.46, 10.21], [1.54, 10.01, 2.94], [1.2, 6.19, 0.19], [8.9, 5.28, 2.6], [4.1, 8.99, 0.2], [7.01, 1.94, 0.53], [1.22, 2.63, 2.09], [4.55, 4.81, 1.06], [6.65, 3.82, 8.82], [6.55, 8.61, 7.46], [5.96, 2.95, 3.89], [2.99, 2.83, 10.02], [7.12, 0.78, 6.82], [5.35, 5.54, 5.95], [9.43, 3.27, 6.27], [4.77, 11.14, 4.14]], "N": [[9.94, 0.63, 3.46], [8.01, 11.01, 1.73], [8.01, 9.28, 5.15], [3.03, 6.29, 5.61], [8.64, 5.12, 9.49], [1.14, 4.02, 11.01], [1.36, 8.29, 6.83], [0.36, 1.51, 9.3], [8.57, 2.1, 8.65], [3.09, 0.41, 10.51], [4.15, 1.84, 5.25], [11.06, 7.26, 9.46], [11.09, 9.97, 5.44], [0.22, 10.01, 8.75], [5.5, 3.38, 10.82], [9.92, 7.45, 6.09], [4.5, 6.66, 10.94], [7.02, 0.82, 4.49], [3.75, 8.48, 8.3], [9.34, 10.92, 10.55], [1.39, 0.93, 4.06], [10.53, 1.19, 6.59], [6.54, 3.28, 6.3], [2.07, 0.22, 7.0]], "O": [[5.3, 1.58, 2.12], [10.74, 9.49, 1.71], [5.7, 6.32, 8.3], [3.99, 4.04, 7.56], [2.41, 6.25, 9.09], [6.85, 5.79, 1.52], [6.35, 9.16, 9.79], [8.95, 10.19, 7.77], [3.12, 9.6, 4.73], [3.57, 10.77, 1.94], [5.21, 1.64, 8.15], [9.95, 2.2, 1.15], [8.8, 8.39, 0.02], [10.08, 3.56, 3.89], [0.72, 0.36, 0.97], [1.6, 2.78, 6.51], [8.47, 7.79, 8.65], [2.04, 5.0, 2.33], [7.59, 6.1, 4.59], [5.67, 0.0, 0.02], [1.0, 7.59, 3.9], [10.78, 4.61, 7.55], [6.27, 8.7, 1.18], [5.33, 7.83, 5.55], [3.54, 7.74, 2.34], [4.7, 5.42, 3.51], [5.49, 10.53, 6.63], [8.82, 7.72, 2.96], [10.45, 6.45, 1.23], [1.8, 9.07, 10.81], [7.84, 3.07, 2.49], [3.14, 2.38, 1.0]]}}, "density": {"method": "The volume that VASP's r²SCAN+rVV10 gave after the learned potential's quench.", "known_error": "It was 4% from the measured density (root mean square) in 45 oxide glasses and dense films.", "g_per_cm3": 6.52}, "thermal_conductivity": {"method": "Calculated by the harmonic theory of Allen and Feldman, in r²SCAN+rVV10 without spin, by our plane-wave PAW DFT code. That relaxed the cell's atoms again at its volume, to 0.003 eV/Å, and found its force constants by perturbation theory, at 500 eV and Γ. They were interpolated to 4×4×4 wavevectors, with the long-ranged forces of the Born charges. A mode's diffusivity sums its couplings to the others by the heat flux, and we gave that sum's delta function a Gaussian's standard deviation of 1 meV, which is four spacings of the lower half of the modes. The modes have Bose–Einstein statistics, and the structure is frozen at every temperature. Anharmonicity, the long free paths of sound waves, any electrons' heat and a film's interfaces are left out.", "known_error": "It usually reads low, and it failed its check on films. For about 55 bulk oxide glasses at room temperature, it gave a median 0.8 of the measured value, and 0.65 to 1.1 for eight in ten. About a quarter of those were measured as diffusivities, which we multiplied by our own heat capacities. For 19 oxide and nitride films the median was 0.8 too, but that range was 0.5 to 1.6, and it predicted the changes between one laboratory's films no better than assuming none. In–Zn and In–Ga–Zn oxides read 0.45 to 0.75, and no oxide of Hf or Zr could be checked. Other temperatures are nearly unchecked, and the cold values can be much lower still, as Si₃N₄'s was at 100 K.", "at_300_k_w_per_m_k": 0.705, "along_x_y_and_z_at_300_k_w_per_m_k": [0.683, 0.741, 0.692], "by_temperature_w_per_m_k": {"100 K": 0.365, "150 K": 0.492, "200 K": 0.588, "250 K": 0.656, "300 K": 0.705, "400 K": 0.766, "500 K": 0.799, "600 K": 0.819}}, "dielectric_response": {"method": "Perturbation theory in r²SCAN+rVV10 by our DFT code, on a shifted 2×2×2 mesh, with the ions' part from the harmonic modes at Γ. One soft mode can dominate that part in a cell.", "known_error": "These weren't themselves checked against measurements. In 356 oxide cells both constants were a median 2% above those of a method in VASP, whose static constant erred by about 25% against measured oxides. That one was 1.6 to 1.8 times too high for five of nine films with much La or Zr, and only 0.4 to 0.6 of the four highest measured constants, those of Nb₂O₅, SrTa₂O₆, LaLuO₃ and a bismuth borate.", "electronic_dielectric_constant": 5.1, "static_dielectric_constant": 24.6, "mean_born_charges_e": {"Al": 2.6, "Hf": 4.37, "La": 4.09, "N": -3.09, "O": -2.58}}, "run_times": ["r²SCAN+rVV10 relaxation, perturbation theory with a field and Allen–Feldman sums in our DFT code (98 atoms): 658 s on 16 vCPUs (AMD EPYC)."]}